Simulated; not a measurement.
{"formula": "MgPd3Sb", "space_group": "P2/m", "property": "Mössbauer parameters", "of": {"nucleus": "121Sb"}, "method": {"name": "r²SCAN", "program": "dft", "known_error": "In our tests its isomer shifts missed 16 measured ones by 0.5 mm/s on average, and its quadrupole couplings missed 83 measured ones of various elements, three of them Sb's, by 10% in the median."}, "notes": ["The parameters are for atoms at rest. Velocities are for the γ ray of 37.13 keV. The coupling is eQVzz, for the ground level's tabulated quadrupole moment Q of −543 mb (Stone, IAEA, INDC(NDS)-0833, 2021).", "The isomer shift is against InSb, from the density at the nucleus by a straight line that is fitted to the measured shifts of 16 sites. In our tests that line put InSb itself at +0.47 mm/s, and not at zero. How well it ranks similar crystals hasn't been tested.", "Spin–orbit coupling is left out, which can move the gradients at and beside Sb. In our tests it moved some heavy elements' by next to nothing, and Bi's in Bi₂Se₃ by over half."], "structure": {"cell": {"a": 5.449, "b": 4.145, "c": 8.433, "beta": 107.45}, "sites": [["Mg", "2m", 0.1724, 0, 0.8466], ["Pd", "1b", 0, 0.5, 0], ["Pd", "1e", 0.5, 0.5, 0], ["Pd", "2m", 0.3315, 0, 0.1836], ["Pd", "2n", 0.0936, 0.5, 0.3488], ["Sb", "2n", 0.4089, 0.5, 0.6626]], "relaxed_in": "r²SCAN", "starting_structure": "a calculated one from the Alexandria database"}, "values": {"sites": {"Sb": {"isomer_shift_mm_per_s": 0.89, "quadrupole_coupling_mm_per_s": -6.06, "Vzz_1e21_V_per_m2": 13.8, "asymmetry": 0.75, "Vzz_axis": "at 81° to its shortest bond (to Pd)"}}}, "ground_state": {"method": "r²SCAN", "program": "dft", "energy_above_hull_meV_per_atom": 87, "magnetic_order": "none"}, "notes_on_the_results": {"notes": ["By Löwdin's projections, Sb's valence shell holds 1.62 s and 3.52 p electrons, of which the p orbital along the axis of Vzz holds 1.08 electrons, and the two across it 1.22 each on average. These counts move charge from anions to cations, so they compare only between sites with like neighbours, and to about 0.03 electron. In our tests an imbalance of under 0.2 electron followed the gradient poorly. In a few test crystals an s electron was worth about −19 mm/s of shift, and a p electron +1."]}, "run_times": {"this_property": ["r²SCAN single point with electric field gradients, 2 runs (10 atoms): 52 s (1,056 k-points) and 55 s (2,100 k-points) on 16 vCPUs (Intel Xeon).", "r²SCAN single point (10 atoms, 486 k-points): 28 s on 16 vCPUs (Intel Xeon).", "Together these used 36 vCPU-minutes."]}}